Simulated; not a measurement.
{"formula": "MnV5(PO4)6", "space_group": "P1", "property": "refractive index and optical absorption", "method": {"name": "r²SCAN+U by independent particles, moved to HSE06's gap, without excitons, local fields, phonons or spin–orbit coupling", "program": "dft", "known_error": "We have no test on magnets, and in our tests on 54 other crystals with direct gaps over 1.2 eV, it missed the refractive index measured below the gap by 3% on average."}, "notes": ["HSE06 can hold up moments and open a false gap in a compound that is really a metal, as many with one d electron or a mixed valence are.", "The onsets share the error of HSE06's gap. In our tests on 44 magnetic insulators of 3d metals, HSE06 missed the measured gap, mostly an edge of absorption, by 0.7 eV on average, and was usually too wide.", "Coordinates of k are in the reciprocal axes of the conventional cell.", "The remaining notes are on the crystal's structure and ground state.", "In our tests on oxides, the gap in r²SCAN with a U missed measured ones by 0.5 eV on average, and was about as often too wide as too narrow.", "r²SCAN+U can choose the wrong magnetic order, or give one to a crystal that really has none.", "With a U, an order of the d orbitals can distort a crystal far more than it really does."], "caution": "Some of these results are doubtful; see the notes after them.", "values": {"refractive_index_at_long_wavelengths": 2.29, "electronic_permittivity": 5.23, "refractive_index_at_589_nm": 1.85, "refractive_index_at_589_nm_by_polarisation": {"at 17° from c": 1.78, "at 20° from b": 1.86, "at 38° from a": 1.9}, "birefringence_at_long_wavelengths": 0.639, "birefringence_at_589_nm": 0.123, "abbe_number": null, "onset_of_direct_absorption_at_1_per_μm_eV": 0.82, "onset_above_band_gap_eV": 0.02, "onset_of_direct_absorption_at_10_per_μm_eV": 0.83, "direct_absorption_at_589_nm_per_μm": 1.8, "efficiency_of_an_ideal_solar_cell_0.5_μm_thick_by_direct_absorption_percent": 19.9}, "structure": {"cell": {"a": 8.341, "b": 8.349, "c": 8.448, "alpha": 61.4, "beta": 61.53, "gamma": 61.85}, "sites": [["Mn", "1a", 0, 0, 0], ["V", "1a", 0.208, 0.207, 0.2075], ["V", "1a", 0.3523, 0.3547, 0.3525], ["V", "1a", 0.4996, 0.4989, 0.4961], ["V", "1a", 0.7095, 0.7117, 0.7105], ["V", "1a", 0.8539, 0.8537, 0.8515], ["P", "1a", 0.103, 0.4026, 0.8012], ["P", "1a", 0.3086, 0.8978, 0.5976], ["P", "1a", 0.4033, 0.803, 0.1017], ["P", "1a", 0.5991, 0.3077, 0.8949], ["P", "1a", 0.8006, 0.1027, 0.4004], ["P", "1a", 0.8996, 0.6, 0.3063], ["O", "1a", 0.0347, 0.2568, 0.8194], ["O", "1a", 0.1015, 0.441, 0.287], ["O", "1a", 0.109, 0.8971, 0.7487], ["O", "1a", 0.1692, 0.3503, 0.9639], ["O", "1a", 0.2581, 0.823, 0.0333], ["O", "1a", 0.2638, 0.4307, 0.6013], ["O", "1a", 0.2891, 0.1008, 0.4416], ["O", "1a", 0.3496, 0.9657, 0.1708], ["O", "1a", 0.3678, 0.7433, 0.5137], ["O", "1a", 0.4283, 0.6021, 0.2623], ["O", "1a", 0.4419, 0.2872, 0.0953], ["O", "1a", 0.4614, 0.8603, 0.6697], ["O", "1a", 0.5174, 0.3661, 0.7398], ["O", "1a", 0.6001, 0.2626, 0.4282], ["O", "1a", 0.6064, 0.7957, 0.9477], ["O", "1a", 0.6692, 0.4628, 0.86], ["O", "1a", 0.7428, 0.5152, 0.3633], ["O", "1a", 0.7505, 0.108, 0.8978], ["O", "1a", 0.7926, 0.9458, 0.6007], ["O", "1a", 0.8214, 0.0371, 0.2542], ["O", "1a", 0.8614, 0.6664, 0.461], ["O", "1a", 0.9013, 0.7508, 0.1087], ["O", "1a", 0.9475, 0.6058, 0.7909], ["O", "1a", 0.9646, 0.1717, 0.35]], "relaxed_in": "r²SCAN+U (U = 1.7 eV on Mn and 1 eV on V)", "starting_structure": "a calculated one from the Alexandria database"}, "ground_state": {"method": "r²SCAN+U", "program": "dft", "energy_above_hull_meV_per_atom": 65, "magnetic_order": "ferrimagnetic", "kind_of_order_is_decided_in_this_method": false}, "notes_on_the_results": {"notes": ["Every transition is moved up by 0.63 eV, which makes the least direct gap 0.82 eV, as in HSE06. That is also its band gap, to within 0.02 eV.", "The transition across r²SCAN+U's least direct gap, at the zone-boundary point k = (0, 0, 0.5), is forbidden or nearly so: its Kane energy 2|p|²/m is under 0.01 eV. No transition at that point up to 3.0 eV higher has a mean Kane energy of 1 eV. But absorption is strong just above that gap, so the transition across the least direct gap doesn't describe the edge.", "Up to 8 eV, the mean ε₂, smoothed by 0.1 eV, has peaks of 2.2 at 1.4 eV, 0.69 at 2.6 eV and 1.5 at 4.7 eV.", "Light of 589 nm lies above the direct gap, so the index there is the real part of a complex one, which we haven't tested and which can change fast with the wavelength. The mean index rises by 0.2764 from 656 to 486 nm, for an Abbe number of 3.1, which doesn't count, since the crystal absorbs at or near those wavelengths.", "Sunlight (AM1.5G) offers 54.3 mA/cm² above the band gap of 0.80 eV, of which a film 500 nm thick on a mirror, with no reflection at its front, absorbs 42.2. With only the radiative loss of a perfect absorber with that gap, a film's efficiency would be 19.9%. That is as uncertain as the absorption near the edge.", "The shift exceeds the gap that it corrects, so the strength of the absorption near the edge is uncertain. Where that absorption is strong, the index is uncertain too, even at long wavelengths. In a magnet one shift for all transitions is crude, and those within an ion's own shell, which colour many such crystals, are missing.", "The remaining notes are on the crystal's structure and ground state.", "The crystal's relaxation began in space group R3 with 36 atoms in the primitive cell, and didn't keep that symmetry.", "The magnetic order is undecided, since the lowest states are too close to rank with confidence."]}, "run_times": {"this_property": ["HSE06 single point with band energies, 3 runs (36 atoms, 3×3×3 k-mesh, spin-polarised): from 2.7 min to 3.2 min (both of those: bands at 10 k-points) on 32 vCPUs (AMD EPYC), summing to 9.1 min.", "PBEsol+U single point, 2 runs (36 atoms, 8 k-points, spin-polarised): 39 to 52 s each on 4 vCPUs (AMD EPYC).", "PBEsol+U search for the lowest filling of the orbitals (36 atoms, 8 k-points, spin-polarised, light settings): 4.8 min on 4 vCPUs (AMD EPYC).", "r²SCAN+U single point with independent-particle optics (36 atoms, 5×5×5 k-mesh, 260 bands, k·p interpolation between the k-points, spin-polarised): 6.5 min on 16 vCPUs (AMD EPYC).", "r²SCAN+U single point with independent-particle optics (36 atoms, 5×5×5 k-mesh, 1 k-point for the optics, 71 empty bands, spin-polarised): 8.6 min on 16 vCPUs (AMD EPYC).", "Together these used 9.3 vCPU-hours."]}}